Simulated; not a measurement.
{"formula": "BaSrTiS4", "space_group": "P2_1/m", "property": "Seebeck coefficient against doping and temperature", "of": {"carriers": "holes"}, "method": {"name": "Boltzmann equation at a constant relaxation time, on r²SCAN's bands with spin–orbit coupling and without rVV10", "program": "The DFT code and BoltzTraP2 26.3.1", "known_error": "In our only tests with gaps over 1 eV in r²SCAN, on three oxides and TiCoSb, whose gaps reach 2.2 eV, it fell short of all 14 measured coefficients, typically by a third. Our checks add no k-points between the lines that a note describes, so a value can occasionally be off by several times what they show, above all where many bands cross near an edge, as in a supercell."}, "notes": ["Each mass is that of one parabolic band with as many holes and the same conductivity or Seebeck coefficient.", "While one sign of carrier conducts, the coefficient depends on how the relaxation time changes with energy, and not on its length. The second set of values has scattering in proportion to the density of states, which in doped crystals missed measurements by more, nearly always falling short, and sometimes had the wrong sign.", "The highest power factor is sought among the dopings of 10¹⁷ to 10²¹ per cm³ that give the coefficient the carriers' own sign, and leave the Fermi level within 0.5 eV of the gap.", "Doping only moves the Fermi level in the static crystal's bands, which is crude at 10²¹ per cm³. Phonon drag and polarons are left out, and whether the crystal can be so doped or so heated isn't calculated.", "The remaining notes are on the crystal's structure and ground state.", "The gap in r²SCAN+rVV10 is typically 20 to 30% too narrow, by our tests."], "caution": "Some of these results are doubtful; see the notes after them.", "values": {"net_doping_per_cm3": [1e+18, 1e+19, 1e+20, 1e+21], "seebeck_coefficient_microvolt_per_K": {"300 K": [645, 447, 249, 73], "600 K": [708, 509, 311, 118], "900 K": [742, 544, 345, 149]}, "seebeck_coefficient_with_scattering_by_density_of_states_microvolt_per_K": {"300 K": [638, 439, 241, 56], "600 K": [690, 491, 292, 95], "900 K": [718, 519, 320, 119]}, "seebeck_coefficient_by_axis_microvolt_per_K": {"best conducting": {"300 K": [646, 448, 250, 74], "600 K": [709, 510, 312, 119], "900 K": [742, 544, 346, 149]}, "second": {"300 K": [632, 433, 234, 73], "600 K": [695, 496, 300, null], "900 K": [743, 545, 347, null]}, "third": {"300 K": [660, 461, 263, 48], "600 K": [704, 506, 304, 91], "900 K": [733, 535, 336, 144]}}, "conductivity_over_relaxation_time_1e18_per_ohm_m_s": {"300 K": [0.02, 0.2, 2.0, 18], "600 K": [0.018, 0.18, 1.8, 17], "900 K": [0.016, 0.16, 1.6, 14]}, "conductivity_over_relaxation_time_by_axis_1e18_per_ohm_m_s": {"best conducting": {"300 K": [0.051, 0.51, 5.1, 48], "600 K": [0.048, 0.48, 4.7, 44], "900 K": [0.042, 0.42, 4.1, 37]}, "second": {"300 K": [0.0056, 0.056, 0.55, 4.5], "600 K": [0.0046, 0.045, 0.45, 4.1], "900 K": [0.0038, 0.038, 0.38, null]}, "third": {"300 K": [0.0027, 0.027, 0.28, 2.5], "600 K": [0.0027, 0.027, 0.27, 2.1], "900 K": [0.0023, 0.023, 0.22, 1.8]}}, "fermi_level_below_the_valence_band_top_eV": {"300 K": [-0.14, -0.08, -0.02, 0.1], "600 K": [-0.32, -0.2, -0.08, 0.08], "900 K": [-0.52, -0.34, -0.16, 0.05]}, "conductivity_mass_in_electron_masses": {"300 K": [1.4, 1.4, 1.4, 1.5], "600 K": [1.5, 1.5, 1.6, 1.7], "900 K": [1.8, 1.8, 1.8, 2.0]}, "seebeck_mass_in_electron_masses": {"300 K": [3.2, 3.2, 3.1, 2.5], "600 K": [2.6, 2.6, 2.6, 2.2], "900 K": [2.3, 2.3, 2.3, 2.0]}, "highest_power_factor_over_relaxation_time_1e10_W_per_m_K2_s": {"300 K": 14, "600 K": 27, "900 K": 33}, "doping_at_that_power_factor_per_cm3": {"300 K": 3e+20, "600 K": 5e+20, "900 K": 7e+20}, "seebeck_coefficient_at_that_power_factor_microvolt_per_K": {"300 K": 168, "600 K": 174, "900 K": 184}, "gap_of_these_bands_eV": 2.51}, "structure": {"cell": {"a": 6.799, "b": 6.709, "c": 8.652, "beta": 108.51}, "sites": [["Ba", "2e", 0.2219, 0.25, 0.4296], ["Sr", "2e", 0.2805, 0.25, 0.9515], ["Ti", "2e", 0.7203, 0.25, 0.8062], ["S", "2e", 0.902, 0.25, 0.0715], ["S", "2e", 0.9188, 0.25, 0.6399], ["S", "4f", 0.503, 0.0059, 0.2508]], "relaxed_in": "r²SCAN+rVV10", "starting_structure": "a calculated one from the Alexandria database"}, "ground_state": {"method": "r²SCAN+rVV10", "program": "dft", "energy_above_hull_meV_per_atom": 20, "magnetic_order": "none"}, "notes_on_the_results": {"notes": ["The bands have a gap of 2.51 eV, against a gap of 2.51 eV without spin–orbit coupling.", "Within 0.3 eV of their top, the valence bands have maxima at the zone-boundary point k = (0.5, 0, 0) (one valley) and at the zone-boundary point k = (0.5, 0, 0) (one valley, 0.08 eV lower). Here k is in the reciprocal axes of the conventional cell. Valleys with a barrier of under 15 meV between them count as one. Where two bands cross, the interpolation can make the crossing look like a valley.", "The sums count the calculated bands' states within 1.2 eV of the band edges, with BoltzTraP2's limit on the Fermi function's argument (fd._FD_XMAX) set to 60. For the second set, our script finds the mean squared velocity at each energy in bins of 0.005 meV, on up to eight randomly shifted k-meshes.", "BoltzTraP2 interpolated the bands from 2,226 k-points that symmetry leaves distinct, and misses further points near the edges by about 1 meV. The crystal's lattice planes lie up to 8.2 Å apart, so each k-point near a band edge was put on a line of 16 across the zone, at right angles to those planes. As a check, the sums were repeated with lines of half as many, and with a Fourier series that is smoother from one line to the next, each time with other random shifts. That changes the given tables of Seebeck coefficients and conductivities by 4% or less, with a coefficient's size taken as at least 86 μV/K and at most 500. Any that it changes by over 5%, or doesn't give, is null, as is an axis's coefficient wherever its conductivity is. So is any mass or power factor that rests on one, or itself changes by over 10%, or whose best doping isn't settled.", "The values without an axis are for grains of all orientations side by side. In so low a symmetry the axes are the conductivity's principal ones, which are found anew at each doping and temperature. It can conduct under 5% as well along the third as it does at best, so the coefficient there is of little use."]}, "run_times": {"this_property": ["r²SCAN single point, 2 runs (14 atoms): 10 s (24 k-points) and 26 s (96 k-points) on 4 vCPUs (AMD EPYC).", "r²SCAN single point with band energies (14 atoms, 24 k-points, bands at 85 k-points): 18 s on 16 vCPUs (AMD EPYC).", "r²SCAN single point with band energies, 2 runs (14 atoms, 24 k-points): 13 s (bands at 10 k-points) and 18 s (bands at 28 k-points) on 4 vCPUs (AMD EPYC).", "r²SCAN+SOC single point with band energies, 3 runs (14 atoms, 24 k-points): from 24 s (bands at 35 k-points) to 50 s (bands at 245 k-points) on 16 vCPUs, summing to 2.0 min.", "r²SCAN+SOC single point with band energies, 8 runs (14 atoms, 24 k-points): from 2.0 min to 4.8 min (both of those: bands at 233 k-points) on 16 vCPUs (Intel Xeon), summing to 30 min.", "BoltzTraP2, band interpolation and Boltzmann transport, 3 runs (14 atoms, 18 bands): from 19 s (1,122 irreducible k-points) to 45 s (2,226 irreducible k-points) on 4 vCPUs (AMD EPYC), summing to 1.7 min.", "BoltzTraP2, band interpolation and search for valleys (14 atoms, 18 bands, 369 irreducible k-points): 3 s on 4 vCPUs (AMD EPYC).", "Together these used 8.9 vCPU-hours."]}}